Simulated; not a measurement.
{"formula": "CaWON2", "space_group": "Pmc2_1", "property": "surface energy and band edges", "of": {"face": "(1 0 0)", "terminations": ["WON, with CaN at 1.81 Å beneath it as cut", "CaN, with WON at 1.81 Å beneath it as cut"]}, "method": {"name": "r²SCAN on a slab", "program": "dft"}, "notes": ["The cut breaks 11.3 Ca–O (2.46 to 2.74 Å), 5.7 Ca–N (2.57 Å) and 5.7 W–N (1.93 Å) bonds per nm², for the two new faces together.", "The slab's two sides differ, so its energy and stress are their means, and any pair of numbers is in the order of the terminations.", "The slab is bare and stoichiometric. A learned potential (PET-OMat) chose its cut.", "The values leave out spin–orbit coupling.", "The remaining notes are on the crystal's structure and ground state.", "The gap in r²SCAN is typically 20 to 30% too narrow, by our tests."], "caution": "Some of these results are doubtful; see the notes after them.", "structure": {"cell": {"a": 3.626, "b": 6.101, "c": 5.801}, "sites": [["Ca", "2a", 0, 0.1614, 0], ["W", "2b", 0.5, 0.3154, 0.4797], ["O", "2b", 0.5, 0.1027, 0.7203], ["N", "2a", 0, 0.2299, 0.4074], ["N", "2b", 0.5, 0.431, 0.1347]], "relaxed_in": "r²SCAN", "starting_structure": "a calculated one from the Open Quantum Materials Database", "slab": {"atoms": 50, "thickness_A": 18.1, "surface_cell": {"a": 6.1, "b": 5.8, "gamma": 90.0}}}, "values": {"mean_surface_energy_J_per_m2": null, "ionisation_energy_eV": null, "electron_affinity_eV": null}, "ground_state": {"method": "r²SCAN", "program": "dft", "energy_above_hull_meV_per_atom": 0, "magnetic_order": "none"}, "notes_on_the_results": {"notes": ["As cut, the slab has an electric field inside, from a polar cut or from charge that passes between its sides, and it wasn't relaxed. Another termination of this face needn't have one. Such a field tilts a slab's levels, and makes its energy depend on its thickness. So its figures are unreliable, and none is given as a value."], "on_the_method": {"known_error": "None applies, since it gives no value."}}, "run_times": {"this_property": ["The learned potential PET-OMat, first guess at the structure, which DFT may not use (10 atoms): 13 s on 4 vCPUs (AMD EPYC).", "The learned potential PET-OMat, screening and relaxations of candidate slabs, 4 runs (at most 128 atoms): from 2.0 min (1 face) to 12 min (12 faces) on 16 vCPUs, summing to 19 min.", "r²SCAN relaxation in a fixed cell, 4 runs (cell with vacuum): from 12 s (40 atoms, 15 k-points, 5 steps) to 39 s (40 atoms, 9 k-points, 16 steps) on 16 vCPUs (AMD EPYC), summing to 92 s.", "r²SCAN single point, 7 runs: from 14 s (10 atoms, 108 k-points) to 52 s (40 atoms, 6 k-points, cell with vacuum) on 4 vCPUs, summing to 2.9 min.", "r²SCAN single point, 9 runs: from 12 s (40 atoms, 12 k-points, cell with vacuum) to 71 s (50 atoms, 105 k-points, cell with vacuum) on 16 vCPUs (AMD EPYC), summing to 4.4 min.", "r²SCAN single point with band energies, 2 runs (cell with vacuum): 36 s (40 atoms, 24 k-points, bands at 33 k-points) and 50 s (60 atoms, 12 k-points, bands at 22 k-points) on 16 vCPUs (AMD EPYC).", "r²SCAN single point with band energies, 2 runs (10 atoms, bands at 1 k-point): 5 s (64 k-points) and 10 s (54 k-points) on 4 vCPUs.", "HSE06 single point with band energies (10 atoms, 64 k-points, bands at 4 k-points): 12 s on 16 vCPUs (AMD EPYC).", "HSE06 single point, 2 runs (cell with vacuum): 50 s (40 atoms, 6 k-points) and 65 s (30 atoms, 12 k-points) on 16 vCPUs.", "Together these used 7.7 vCPU-hours.", "These runs were for 4 cuts of its faces together."]}}